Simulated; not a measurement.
{"formula": "C5H9N2O4P", "space_group": "P2_1", "property": "relaxed structure and formation energy", "method": {"name": "r²SCAN+rVV10", "program": "dft", "known_error": "On molecular and organic crystals with hydrogen in our tests, none with a Hubbard U, it put 14 formation energies 0.1 eV per atom below their measured enthalpies, and made volumes 5% too small, on average. Its competing phases and elements may have used any of our builds. Put on one zero, their energies agreed within 0.13 meV per atom in nine of ten, but about one magnetic run in fifty ended in another state."}, "notes": ["The hull is built from a list of measured and predicted phases of these elements, in the same method. Most of those were relaxed by a learned potential and then loosely by DFT, which in a few left the potential's cell as it was.", "The formation energy leaves out zero-point energy, which matters with so much hydrogen, and in our tests those of compounds rich in N–H bonds lay 0.06 to 0.19 eV per atom below their measured enthalpies.", "The cohesive energy is relative to free atoms, and not to free molecules.", "An organic compound can lie far above the hull and still keep, since its bonds change only over high barriers.", "The groups are judged by their atoms' distances, and leave out bonds to metals.", "A label such as C1 counts that element's sites, in the structure's order.", "The formation energy is relative to graphite, H₂ molecules, black P (measured enthalpies usually start from red P or else from white P, which lies higher), O₂ molecules and N₂ molecules.", "Our list of phases has no other structure of this formula, so none was compared.", "In a crystal of molecules, the gap in r²SCAN+rVV10 was typically 35 to 45% narrower than by G₀W₀ in our tests."], "values": {"formation_energy_eV_per_atom": -0.698, "energy_above_hull_meV_per_atom": 138, "cohesive_energy_eV_per_atom": 4.7, "band_gap_eV": 3.28, "gap_is_direct": false, "least_direct_gap_eV": 3.3, "density_g_per_cm3": 1.64, "volume_Å3_per_atom": 9.28, "magnetic_order": "none", "covalent_groups_of_non_metals_per_formula_unit": {"C5H7N2": 1, "H2PO4": 1}, "dimensions_of_bonding": 0, "is_polar": true, "nearest_neighbours_Å": {"H–O": 1.01, "H–N": 1.02, "C–H": 1.08, "C–N": 1.33, "P–O": 1.51}, "neighbours": {"C1, C3 and C4": "1 H at 1.08 Å and 2 C at 1.37 to 1.41 Å (C–C–C 118 to 121°)", "C2": "2 N at 1.33 and 1.35 Å and 1 C at 1.41 Å", "C5": "1 H at 1.08 Å, 1 N at 1.35 Å and 1 C at 1.37 Å (N–C–C 121°)", "H1 and H3": "1 N at 1.02 Å, facing 1 O at 1.86 to 1.95 Å (N–H···O 168 to 169°)", "H2, H4, H7 and H8": "1 C at 1.08 Å", "H5": "1 O at 1.02 Å, facing 1 O at 1.50 Å (O–H···O 177°)", "H6": "1 N at 1.05 Å, facing 1 O at 1.62 Å (N–H···O 169°)", "H9": "1 O at 1.01 Å, facing 1 O at 1.52 Å (O–H···O 169°)", "P": "4 O at 1.51 to 1.57 Å", "O1": "1 H at 1.50 Å (bonded to another atom) and 1 P at 1.52 Å", "O2 and O4": "1 H at 1.01 to 1.02 Å and 1 P at 1.56 to 1.57 Å", "O3": "1 P at 1.51 Å", "N1": "2 H at 1.02 Å (120° apart) and 1 C at 1.33 Å", "N2": "1 H at 1.05 Å and 2 C at 1.35 Å (C–N–C 123°)"}, "lowest_mixture_of_other_formulas": [{"formula": "(NH4)2HPO4", "space_group": "P2_1/c", "share_of_atoms": 0.762, "formation_energy_eV_per_atom": -1.097, "structure_is_from": "the Materials Project"}, {"formula": "C", "share_of_atoms": 0.238}], "energy_above_that_mixture_meV_per_atom": 138}, "measured": ["Measured at 120 K: a = 9.050 Å, b = 4.526 Å, c = 9.970 Å and β = 98.58° (Demir et al., Acta Crystallographica C, 2005; COD 2015086). The relaxed volume is 3.5% smaller. In the measured cell, the relaxed fractional coordinates put every atom but H within 0.19 Å of its measured place, and every H within 0.36 Å. A measured place of H is often rough, above all where it was found with X-rays, which hardly see H and put it too near the atom that it is bonded to.", "Measured: volume 9.61 Å³/atom (120 K, diffraction)."], "structure": {"cell": {"a": 8.894, "b": 4.492, "c": 9.942, "beta": 101.01}, "sites": [["C", "2a", 0.1254, 0, 0.3743], ["C", "2a", 0.1636, 0.0733, 0.2468], ["C", "2a", 0.2055, 0.1266, 0.492], ["C", "2a", 0.324, 0.3318, 0.4872], ["C", "2a", 0.3574, 0.3981, 0.3621], ["H", "2a", 0.0029, 0.8186, 0.1274], ["H", "2a", 0.0339, 0.842, 0.3754], ["H", "2a", 0.1334, -0.0033, 0.0399], ["H", "2a", 0.1788, 0.0643, 0.5901], ["H", "2a", 0.2155, 0.8378, 0.8119], ["H", "2a", 0.3032, 0.3422, 0.1527], ["H", "2a", 0.3851, 0.4379, 0.5791], ["H", "2a", 0.4456, 0.5525, 0.346], ["H", "2a", 0.4755, 0.6813, 0.1051], ["P", "2a", 0.2987, 0.39, 0.8767], ["O", "2a", 0.1836, 0.136, 0.8682], ["O", "2a", 0.2305, 0.6343, 0.7704], ["O", "2a", 0.3407, 0.5158, 0.0203], ["O", "2a", 0.4453, 0.2848, 0.8232], ["N", "2a", 0.0939, 0.9573, 0.128], ["N", "2a", 0.2785, 0.2711, 0.2468]], "relaxed_in": "r²SCAN+rVV10", "before_relaxation": {"source": "a measured one from the Crystallography Open Database", "space_group": "P2_1", "cell": {"a": 9.05, "b": 4.526, "c": 9.97, "beta": 98.58}, "sites": [["C", "2a", 0.1186, 0, 0.3716], ["C", "2a", 0.1588, 0.0827, 0.2446], ["C", "2a", 0.1992, 0.1077, 0.4883], ["C", "2a", 0.321, 0.2985, 0.485], ["C", "2a", 0.3557, 0.3726, 0.362], ["H", "2a", 0.012, 0.8626, 0.1247], ["H", "2a", 0.0366, 0.8711, 0.3755], ["H", "2a", 0.1177, 0.0403, 0.0503], ["H", "2a", 0.1722, 0.0524, 0.5733], ["H", "2a", 0.197, 0.7942, 0.805], ["H", "2a", 0.3002, 0.325, 0.1681], ["H", "2a", 0.3769, 0.3728, 0.5662], ["H", "2a", 0.438, 0.5001, 0.3568], ["H", "2a", 0.483, 0.7252, 0.119], ["P", "2a", 0.3065, 0.418, 0.8805], ["O", "2a", 0.1919, 0.1704, 0.8713], ["O", "2a", 0.2446, 0.6636, 0.7788], ["O", "2a", 0.344, 0.5348, 0.0238], ["O", "2a", 0.4496, 0.3123, 0.8245], ["N", "2a", 0.0882, 0.9841, 0.1266], ["N", "2a", 0.2752, 0.2685, 0.2461]]}}, "notes_on_the_results": {"notes": ["DFT reaches this structure both by itself and after a learned potential has taken the relaxation's first steps. No distortion of lower symmetry was looked for, except any that an order of spins or orbitals brings, so the crystal may be unstable against one.", "The strongest bonds, judged by their lengths, form separate C₅H₇N₂ and H₂PO₄ groups, and the shortest contact between those is H–O at 1.50 Å. That joins two of one kind of part, and not parts of different kinds. Between atoms other than H it is O–O at 2.52 Å.", "The relaxed crystal is itself among the listed phases, and the Materials Project or the COD lists a sample in its space group.", "No moments survive from a start with parallel spins.", "The band gap is indirect, from the zone-boundary point k = (0, 0.5, 0) to a point near k = (0.03, 0.39, −0.46). The least direct gap lies at a point near k = (0.04, 0.42, −0.5). Here k is in the reciprocal axes of the conventional cell."]}, "run_times": {"relaxation_and_ground_state": ["The learned potential PET-MAD, first guess at the structure, which DFT may not use (42 atoms): 16 s on 4 vCPUs (Intel Xeon).", "r²SCAN+rVV10 single point, 2 runs (42 atoms, spin-polarised): 11 s (24 k-points) and 15 s (30 k-points) on 16 vCPUs (AMD EPYC).", "r²SCAN+rVV10 relaxation, 4 runs (42 atoms): from 15 s (16 k-points, 9 steps) to 37 s (24 k-points, 15 steps) on 16 vCPUs (AMD EPYC), summing to 89 s.", "r²SCAN+rVV10 single point with band energies, 3 runs (42 atoms, 30 k-points): from 12 s (bands at 15 k-points) to 23 s (bands at 70 k-points) on 16 vCPUs (AMD EPYC), summing to 48 s.", "Together these used 45 vCPU-minutes."]}}